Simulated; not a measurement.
{"formula": "K4Na2BiAs", "space_group": "P-6m2", "property": "effective masses", "method": {"name": "r²SCAN+rVV10 without spin–orbit coupling or phonons, as the bare bands' conductivity masses, averaged over each edge's carriers at 300 K", "program": "The DFT code and BoltzTraP2 26.3.1", "known_error": "In our tests on two lead chalcogenides, of whose gaps spin–orbit coupling takes much, masses without it were about four times the measured ones or more."}, "notes": ["A carrier's mass is the harmonic mean over directions.", "The distance to the next band is the least at one k-point, among the states within 0.1 eV of the edge.", "Spin–orbit coupling splits a degenerate valence top, and can make the holes' density-of-states mass lighter.", "The remaining notes are on the crystal's structure and ground state.", "Without spin–orbit coupling, the gap in r²SCAN+rVV10 of a compound of Pb, Bi or Po can be far wider than the real one, as it is in PbTe and Bi₂Te₃.", "With spin–orbit coupling a gap in r²SCAN+rVV10 is usually too narrow, so it needn't be nearer the real one than the gap without."], "caution": "Some of these results are doubtful; see the notes after them.", "values": {"electron_mass_mₑ": 0.13, "electron_masses_by_direction_mₑ": {"in the ab plane": 0.12, "along c": 0.16}, "electron_density_of_states_mass_mₑ": 0.12, "effective_density_of_conduction_states_at_300_K_per_cm3": 1.1e+18, "conduction_bottom_at": "Γ", "distance_to_the_next_conduction_band_eV": 1.91, "hole_mass_mₑ": 1.9, "hole_masses_by_direction_mₑ": {"in the ab plane": 1.3, "along c": 43}, "hole_density_of_states_mass_mₑ": 3.7, "effective_density_of_valence_states_at_300_K_per_cm3": 1.8e+20, "valence_top_at": "Γ", "distance_to_the_next_valence_band_eV": 0.0}, "structure": {"cell": {"a": 5.498, "c": 10.743}, "sites": [["K", "2g", 0, 0, 0.3433], ["K", "2h", "1/3", "2/3", 0.1743], ["Na", "1e", "2/3", "1/3", 0], ["Na", "1f", "2/3", "1/3", 0.5], ["Bi", "1a", 0, 0, 0], ["As", "1d", "1/3", "2/3", 0.5]], "relaxed_in": "r²SCAN+rVV10", "starting_structure": "a calculated one from the Open Quantum Materials Database"}, "ground_state": {"method": "r²SCAN+rVV10", "program": "dft", "energy_above_hull_meV_per_atom": 13, "magnetic_order": "none"}, "notes_on_the_results": {"notes": ["Spin–orbit coupling, which is left out, takes much of HSE06's gap, so the real masses may be far from these, and even several times lighter.", "Two bands meet at the valence top, to within 5 meV.", "With spin–orbit coupling HSE06 leaves little or no gap, so the real crystal may be a semimetal without these band edges."]}, "run_times": {"this_property": ["r²SCAN+rVV10 single point with band energies (8 atoms, 108 k-points, bands at 30 k-points): 13 s on 4 vCPUs (AMD EPYC).", "r²SCAN+rVV10 single point with band energies, 5 runs (8 atoms, 108 k-points): from 6 s (bands at 62 k-points) to 19 s (bands at 320 k-points) on 16 vCPUs (Intel Xeon), summing to 55 s.", "BoltzTraP2, band interpolation and Boltzmann transport (8 atoms, 6 bands, 237 irreducible k-points): 9 s on 4 vCPUs (AMD EPYC).", "Together these used 16 vCPU-minutes."]}}